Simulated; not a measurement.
{"formula": "Li3PaNp2Te6", "space_group": "C2/m", "property": "band gap", "method": {"name": "HSE06, without phonons or spin–orbit coupling", "program": "dft", "known_error": "In our tests HSE06 left no gap in two magnets that are measured to have one of about 1 eV or more."}, "notes": ["The calculation keeps the crystal's symmetry, so it could miss a gap that needs orbitals or charges to order, or atoms to pair.", "The remaining notes are on the crystal's structure and ground state.", "Few compounds of Pa have been made, so a missing competing phase is likelier than usual.", "A partly filled 5f shell has several states in r²SCAN, and a calculation can end in one that is up to 0.1 eV per atom above the lowest, with another gap and another ranking of the magnetic orders. In our tests, r²SCAN's volumes for metals with moments on uranium, plutonium or americium ran from 6% too small to 15% too large.", "The ground state's moments on protactinium and neptunium are the spins alone, without the orbital moments that spin–orbit coupling brings. The real moments on protactinium and neptunium, and their order, may be quite different, and in many such metals they vanish.", "DFT can miss strong correlation in the 5f bands of protactinium and neptunium, so the real states at the Fermi level may be quite different.", "r²SCAN+rVV10 can give a metal moments that are too large, or that the real one lacks, and can choose the wrong order."], "caution": "Some of these results are doubtful; see the notes after them.", "structure": {"cell": {"a": 7.603, "b": 13.137, "c": 7.516, "beta": 109.51}, "sites": [["Li", "2a", 0, 0, 0], ["Li", "4g", 0, 0.3334, 0], ["Pa", "2d", 0, 0.5, 0.5], ["Np", "4h", 0, 0.1681, 0.5], ["Te", "4i", 0.2565, 0, 0.7611], ["Te", "8j", 0.2467, 0.1646, 0.2363]], "relaxed_in": "r²SCAN+rVV10", "starting_structure": "a calculated one from the Alexandria database"}, "values": {"band_gap_eV": 0.0}, "ground_state": {"method": "r²SCAN+rVV10", "program": "dft", "energy_above_hull_meV_per_atom": 30, "band_gap_eV": 0.0, "band_gap_with_spin_orbit_eV": 0.0, "magnetic_order": "ferromagnetic", "kind_of_order_is_decided_in_this_method": false}, "notes_on_the_results": {"notes": ["It isn't counted as a half-metal in HSE06: the minority spin has a gap of 2.03 eV, but the Fermi level lies at or beyond its upper edge.", "HSE06's state is the lower of two that were found with the d or f orbitals filled differently, by 15 meV per atom.", "The remaining notes are on the crystal's structure and ground state.", "The magnetic order is undecided, since the lowest states are too close to rank with confidence."]}, "run_times": {"this_property": ["HSE06 single point with band energies (12 atoms, 36 k-points, bands at 12 k-points, spin-polarised): 51 min on 16 vCPUs (Intel Xeon).", "HSE06 single point with band energies (12 atoms, 36 k-points, bands at 12 k-points, spin-polarised): 7.9 min on 32 vCPUs (Intel Xeon).", "PBEsol+U single point, 3 runs (12 atoms, 8 k-points, spin-polarised): 36 s to 3.2 min each on 4 vCPUs (Intel Xeon), summing to 5.0 min.", "PBEsol+U search for the lowest filling of the orbitals (12 atoms, 8 k-points, spin-polarised, light settings): 2.8 min on 4 vCPUs (Intel Xeon).", "Together these used 18 vCPU-hours."]}}